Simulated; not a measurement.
{"series": "A free film of a compound in the phase polar orthorhombic (Pca2₁) with (100) faces, 6 layers of cations thick, at +3% biaxial strain, bare", "what_changes": "the compound", "about": "These values are gathered from the members' own records, and the series may have further members that aren't given here. A pair of members is compared in the methods that have both. The methods disagree on it if two put it in opposite orders, each by more than any stated margin, and it's otherwise too close to tell if one is within that margin. Signs are counted likewise. A percentage is null where the mean size is within the margin. Agreement between methods doesn't show that they're right.", "quantities": [{"quantity": "the mean surface energy of its two faces, in J/m²", "methods_and_checks": ["Single points, in VASP unless another code is named, on r²SCAN+rVV10 structures that the learned potential PET-MAD searched, at 0 K with static nuclei. One-shot HSE06 is HSE06's energy and levels on r²SCAN+rVV10's orbitals, without self-consistency. r²SCAN+rVV10's bare surface energies, as means over Wulff shapes, against 17 measured on oxides, nearly all by calorimetry on powders: 28% off on average (our mark is 25%), and 7 are too large in size; the changes between them are 79% off (mark 50%), and 37 of 49 go the right way. This missed our marks. The measurements disagree too: monoclinic ZrO2 has 3.45 J/m² by its heat of solution (Radha et al., 2009), and 1.93 by that of adsorbing water (Drazin and Castro, 2015). r²SCAN+rVV10's shifts of the outer atoms, against 18 from diffraction on TiO2, Al2O3, MgO and ZnO: 64% off on average (our mark is 40%), and 12 are too large in size; 16 of 18 have the right sign. This missed our marks. A search with twice the effort, from another seed, found a lower form, by over 0.02 J/m², in 0 of 40 bare films that keep their phase. The largest gain was 0.00 J/m², or 0% of their mean surface energy. The records give the forms so found, but a film with no such start may have missed as much."], "members": [{"member": "ZrO2", "note": "A film that we count as having left this phase is 0.43 J/m² lower in r²SCAN+rVV10. Any faces with which it leaves its phase are passed over, so its faces needn't be those that it has at other thicknesses.", "r²SCAN+rVV10": 1.899, "r²SCAN": 1.639, "PBEsol": 1.525, "LDA": 1.777, "one-shot HSE06": 1.455, "HSE06": 1.455}, {"member": "Hf0.5Zr0.5O2", "note": "A film that we count as having left this phase is 0.46 J/m² lower in r²SCAN+rVV10. Any faces with which it leaves its phase are passed over, so its faces needn't be those that it has at other thicknesses.", "r²SCAN+rVV10": 2.004, "r²SCAN": 1.734, "PBEsol": 1.622, "LDA": 1.868, "one-shot HSE06": 1.542, "HSE06": 1.538}], "agreement": {"margin": 0.02, "all methods": {"on_each_member's_sign": {"agree": 2, "disagree": 0}, "on_each_pair's_order": {"agree": 1, "disagree": 0}}, "r²SCAN against r²SCAN+rVV10": {"on_each_member's_sign": {"agree": 2, "disagree": 0}, "on_each_pair's_order": {"agree": 1, "disagree": 0}, "mean_difference": -0.265, "mean_absolute_difference_as_percent_of_the_mean_size": 13.6, "mean_absolute_difference_in_changes_between_members_as_percent_of_their_mean_size": 9.5}, "PBEsol against r²SCAN+rVV10": {"on_each_member's_sign": {"agree": 2, "disagree": 0}, "on_each_pair's_order": {"agree": 1, "disagree": 0}, "mean_difference": -0.378, "mean_absolute_difference_as_percent_of_the_mean_size": 19.4, "mean_absolute_difference_in_changes_between_members_as_percent_of_their_mean_size": 7.6}, "LDA against r²SCAN+rVV10": {"on_each_member's_sign": {"agree": 2, "disagree": 0}, "on_each_pair's_order": {"agree": 1, "disagree": 0}, "mean_difference": -0.129, "mean_absolute_difference_as_percent_of_the_mean_size": 6.6, "mean_absolute_difference_in_changes_between_members_as_percent_of_their_mean_size": 13.3}, "one-shot HSE06 against r²SCAN+rVV10": {"on_each_member's_sign": {"agree": 2, "disagree": 0}, "on_each_pair's_order": {"agree": 1, "disagree": 0}, "mean_difference": -0.453, "mean_absolute_difference_as_percent_of_the_mean_size": 23.2, "mean_absolute_difference_in_changes_between_members_as_percent_of_their_mean_size": 17.1}, "HSE06 against r²SCAN+rVV10": {"on_each_member's_sign": {"agree": 2, "disagree": 0}, "on_each_pair's_order": {"agree": 1, "disagree": 0}, "mean_difference": -0.455, "mean_absolute_difference_as_percent_of_the_mean_size": 23.3, "mean_absolute_difference_in_changes_between_members_as_percent_of_their_mean_size": 21.0}}}, {"quantity": "the film's energy over the compound's usual crystal, in meV per cation", "methods_and_checks": ["Single points, in VASP unless another code is named, on r²SCAN+rVV10 structures that the learned potential PET-MAD searched, at 0 K with static nuclei. One-shot HSE06 is HSE06's energy and levels on r²SCAN+rVV10's orbitals, without self-consistency. r²SCAN+rVV10's bare surface energies, as means over Wulff shapes, against 17 measured on oxides, nearly all by calorimetry on powders: 28% off on average (our mark is 25%), and 7 are too large in size; the changes between them are 79% off (mark 50%), and 37 of 49 go the right way. This missed our marks. The measurements disagree too: monoclinic ZrO2 has 3.45 J/m² by its heat of solution (Radha et al., 2009), and 1.93 by that of adsorbing water (Drazin and Castro, 2015). r²SCAN+rVV10's shifts of the outer atoms, against 18 from diffraction on TiO2, Al2O3, MgO and ZnO: 64% off on average (our mark is 40%), and 12 are too large in size; 16 of 18 have the right sign. This missed our marks. A search with twice the effort, from another seed, found a lower form, by over 0.02 J/m², in 0 of 40 bare films that keep their phase. The largest gain was 0.00 J/m², or 0% of their mean surface energy. The records give the forms so found, but a film with no such start may have missed as much."], "members": [{"member": "ZrO2", "note": "A film that we count as having left this phase is 0.43 J/m² lower in r²SCAN+rVV10. Any faces with which it leaves its phase are passed over, so its faces needn't be those that it has at other thicknesses.", "r²SCAN+rVV10": 655.8, "r²SCAN": 585.6, "PBEsol": 576.6, "LDA": 674.2, "one-shot HSE06": 567.8, "HSE06": 567.3}, {"member": "Hf0.5Zr0.5O2", "note": "A film that we count as having left this phase is 0.46 J/m² lower in r²SCAN+rVV10. Any faces with which it leaves its phase are passed over, so its faces needn't be those that it has at other thicknesses.", "r²SCAN+rVV10": 686.5, "r²SCAN": 614.2, "PBEsol": 597.3, "LDA": 695.6, "one-shot HSE06": 587.5, "HSE06": 586.5}], "agreement": {"margin": 3.0, "all methods": {"on_each_member's_sign": {"agree": 2, "disagree": 0}, "on_each_pair's_order": {"agree": 1, "disagree": 0}}, "r²SCAN against r²SCAN+rVV10": {"on_each_member's_sign": {"agree": 2, "disagree": 0}, "on_each_pair's_order": {"agree": 1, "disagree": 0}, "mean_difference": -71.2, "mean_absolute_difference_as_percent_of_the_mean_size": 10.6, "mean_absolute_difference_in_changes_between_members_as_percent_of_their_mean_size": 6.8}, "PBEsol against r²SCAN+rVV10": {"on_each_member's_sign": {"agree": 2, "disagree": 0}, "on_each_pair's_order": {"agree": 1, "disagree": 0}, "mean_difference": -84.2, "mean_absolute_difference_as_percent_of_the_mean_size": 12.5, "mean_absolute_difference_in_changes_between_members_as_percent_of_their_mean_size": 32.6}, "LDA against r²SCAN+rVV10": {"on_each_member's_sign": {"agree": 2, "disagree": 0}, "on_each_pair's_order": {"agree": 1, "disagree": 0}, "mean_difference": 13.8, "mean_absolute_difference_as_percent_of_the_mean_size": 2.0, "mean_absolute_difference_in_changes_between_members_as_percent_of_their_mean_size": 30.3}, "one-shot HSE06 against r²SCAN+rVV10": {"on_each_member's_sign": {"agree": 2, "disagree": 0}, "on_each_pair's_order": {"agree": 1, "disagree": 0}, "mean_difference": -93.5, "mean_absolute_difference_as_percent_of_the_mean_size": 13.9, "mean_absolute_difference_in_changes_between_members_as_percent_of_their_mean_size": 35.8}, "HSE06 against r²SCAN+rVV10": {"on_each_member's_sign": {"agree": 2, "disagree": 0}, "on_each_pair's_order": {"agree": 1, "disagree": 0}, "mean_difference": -94.2, "mean_absolute_difference_as_percent_of_the_mean_size": 14.0, "mean_absolute_difference_in_changes_between_members_as_percent_of_their_mean_size": 37.5}}}, {"quantity": "the film's gap, in eV", "methods_and_checks": ["Single points, in VASP unless another code is named, on r²SCAN+rVV10 structures that the learned potential PET-MAD searched, at 0 K with static nuclei. One-shot HSE06 is HSE06's energy and levels on r²SCAN+rVV10's orbitals, without self-consistency. The crystals' ionisation energies in HSE06, one-shot or self-consistent, against 9 from photoemission on oxides and GaN: 7% off on average (our mark is 10%), and 3 are too large in size; the changes between them are 71% off (mark 50%), and 24 of 27 go the right way. This missed our marks. A search with twice the effort, from another seed, found a lower form, by over 0.02 J/m², in 0 of 40 bare films that keep their phase. The largest gain was 0.00 J/m², or 0% of their mean surface energy. The records give the forms so found, but a film with no such start may have missed as much. One-shot gaps are wider than self-consistent ones by 10% in TiO2, 32% in CeO2, and within 5% of them in our other compounds that had both."], "members": [{"member": "ZrO2", "note": "A film that we count as having left this phase is 0.43 J/m² lower in r²SCAN+rVV10. Any faces with which it leaves its phase are passed over, so its faces needn't be those that it has at other thicknesses.", "r²SCAN+rVV10": 3.91, "one-shot HSE06": 5.15, "HSE06": 5.0}, {"member": "Hf0.5Zr0.5O2", "note": "A film that we count as having left this phase is 0.46 J/m² lower in r²SCAN+rVV10. Any faces with which it leaves its phase are passed over, so its faces needn't be those that it has at other thicknesses.", "r²SCAN+rVV10": 3.87, "one-shot HSE06": 5.07, "HSE06": 4.91}], "agreement": {"margin": 0.05, "all methods": {"on_each_member's_sign": {"agree": 2, "disagree": 0}, "on_each_pair's_order": {"agree": 0, "disagree": 0, "too_close_to_tell": 1}}, "one-shot HSE06 against r²SCAN+rVV10": {"on_each_member's_sign": {"agree": 2, "disagree": 0}, "on_each_pair's_order": {"agree": 0, "disagree": 0, "too_close_to_tell": 1}, "mean_difference": 1.22, "mean_absolute_difference_as_percent_of_the_mean_size": 31.4, "mean_absolute_difference_in_changes_between_members_as_percent_of_their_mean_size": null}, "HSE06 against r²SCAN+rVV10": {"on_each_member's_sign": {"agree": 2, "disagree": 0}, "on_each_pair's_order": {"agree": 0, "disagree": 0, "too_close_to_tell": 1}, "mean_difference": 1.06, "mean_absolute_difference_as_percent_of_the_mean_size": 27.4, "mean_absolute_difference_in_changes_between_members_as_percent_of_their_mean_size": null}}}, {"quantity": "the crystal's ionisation energy through the film's faces, as their mean, in eV", "methods_and_checks": ["Single points, in VASP unless another code is named, on r²SCAN+rVV10 structures that the learned potential PET-MAD searched, at 0 K with static nuclei. One-shot HSE06 is HSE06's energy and levels on r²SCAN+rVV10's orbitals, without self-consistency. The crystals' ionisation energies in HSE06, one-shot or self-consistent, against 9 from photoemission on oxides and GaN: 7% off on average (our mark is 10%), and 3 are too large in size; the changes between them are 71% off (mark 50%), and 24 of 27 go the right way. This missed our marks. A search with twice the effort, from another seed, found a lower form, by over 0.02 J/m², in 0 of 40 bare films that keep their phase. The largest gain was 0.00 J/m², or 0% of their mean surface energy. The records give the forms so found, but a film with no such start may have missed as much. One-shot gaps are wider than self-consistent ones by 10% in TiO2, 32% in CeO2, and within 5% of them in our other compounds that had both."], "members": [{"member": "ZrO2", "note": "A film that we count as having left this phase is 0.43 J/m² lower in r²SCAN+rVV10. Any faces with which it leaves its phase are passed over, so its faces needn't be those that it has at other thicknesses.", "r²SCAN+rVV10": 7.47, "one-shot HSE06": 8.21, "HSE06": 8.21}, {"member": "Hf0.5Zr0.5O2", "note": "A film that we count as having left this phase is 0.46 J/m² lower in r²SCAN+rVV10. Any faces with which it leaves its phase are passed over, so its faces needn't be those that it has at other thicknesses.", "r²SCAN+rVV10": 7.48, "one-shot HSE06": 8.22, "HSE06": 8.21}], "agreement": {"margin": 0.05, "all methods": {"on_each_member's_sign": {"agree": 2, "disagree": 0}, "on_each_pair's_order": {"agree": 0, "disagree": 0, "too_close_to_tell": 1}}, "one-shot HSE06 against r²SCAN+rVV10": {"on_each_member's_sign": {"agree": 2, "disagree": 0}, "on_each_pair's_order": {"agree": 0, "disagree": 0, "too_close_to_tell": 1}, "mean_difference": 0.74, "mean_absolute_difference_as_percent_of_the_mean_size": 9.9, "mean_absolute_difference_in_changes_between_members_as_percent_of_their_mean_size": null}, "HSE06 against r²SCAN+rVV10": {"on_each_member's_sign": {"agree": 2, "disagree": 0}, "on_each_pair's_order": {"agree": 0, "disagree": 0, "too_close_to_tell": 1}, "mean_difference": 0.735, "mean_absolute_difference_as_percent_of_the_mean_size": 9.8, "mean_absolute_difference_in_changes_between_members_as_percent_of_their_mean_size": null}}}, {"quantity": "the mean surface stress, in N/m", "methods_and_checks": ["Single points, in VASP unless another code is named, on r²SCAN+rVV10 structures that the learned potential PET-MAD searched, at 0 K with static nuclei. One-shot HSE06 is HSE06's energy and levels on r²SCAN+rVV10's orbitals, without self-consistency. It hasn't been checked against measurements. A search with twice the effort, from another seed, found a lower form, by over 0.02 J/m², in 0 of 40 bare films that keep their phase. The largest gain was 0.00 J/m², or 0% of their mean surface energy. The records give the forms so found, but a film with no such start may have missed as much."], "members": [{"member": "ZrO2", "note": "A film that we count as having left this phase is 0.43 J/m² lower in r²SCAN+rVV10. Any faces with which it leaves its phase are passed over, so its faces needn't be those that it has at other thicknesses.", "r²SCAN+rVV10": -3.26}, {"member": "Hf0.5Zr0.5O2", "note": "A film that we count as having left this phase is 0.46 J/m² lower in r²SCAN+rVV10. Any faces with which it leaves its phase are passed over, so its faces needn't be those that it has at other thicknesses.", "r²SCAN+rVV10": -3.25}]}, {"quantity": "the polar shift in the film's middle, as a percentage of the crystal's", "methods_and_checks": ["Single points, in VASP unless another code is named, on r²SCAN+rVV10 structures that the learned potential PET-MAD searched, at 0 K with static nuclei. One-shot HSE06 is HSE06's energy and levels on r²SCAN+rVV10's orbitals, without self-consistency. It hasn't been checked against measurements. A search with twice the effort, from another seed, found a lower form, by over 0.02 J/m², in 0 of 40 bare films that keep their phase. The largest gain was 0.00 J/m², or 0% of their mean surface energy. The records give the forms so found, but a film with no such start may have missed as much."], "members": [{"member": "ZrO2", "note": "A film that we count as having left this phase is 0.43 J/m² lower in r²SCAN+rVV10. Any faces with which it leaves its phase are passed over, so its faces needn't be those that it has at other thicknesses.", "r²SCAN+rVV10": 77.0}, {"member": "Hf0.5Zr0.5O2", "note": "A film that we count as having left this phase is 0.46 J/m² lower in r²SCAN+rVV10. Any faces with which it leaves its phase are passed over, so its faces needn't be those that it has at other thicknesses.", "r²SCAN+rVV10": 80.0}]}]}